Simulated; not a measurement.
{"formula": "BaLa2O4", "space_group": "Fd-3m", "property": "point defect", "of": {"defect": "O vacancy"}, "method": {"name": "r²SCAN supercell at one k-point, searched from several starting structures in PBEsol, corrected for its size, and set against HSE06's band edges", "program": "VASP 6.6.1, with our DFT code for the band edges and the permittivity, and pydefect 0.10.1 for the correction", "known_error": "Seven anion vacancies' levels were 0.6 eV from measured ones on average; formation energies were 0.5 eV off for Schottky and Frenkel pairs, nearly all in halides, and a like calculation of neutral oxygen vacancies was 0.8 eV off."}, "notes": ["Charges from +2 to 0 were calculated, in a supercell of 56 atoms whose images lie 10.5 Å apart. There, at one mean-value k-point, away from Γ, VASP relaxed five defect structures with PBEsol, and then, with r²SCAN, the best at each charge that the defect held. A relaxation stops, often at its first step in the second functional, once it is predicted to gain under 4 meV more in the first or 8 meV in the second, and that gain is counted. One that runs out of steps may have up to 50 meV left. The size correction (after Kumagai and Oba) uses a static permittivity of 18.3.", "The remaining notes are on the crystal's structure and ground state.", "The gap in r²SCAN is typically 20 to 30% too narrow, by our tests."], "caution": "Some of these results are doubtful; see the notes after them.", "values": {"host_band_gap_eV": 4.84, "stable_charges": [2, 1, 0], "further_charges_may_be_stable": true, "transition_levels": [{"charges": "+2/+1", "above_valence_band_eV": 2.66, "below_conduction_band_eV": 2.18}, {"charges": "+1/0", "above_valence_band_eV": 4.02, "below_conduction_band_eV": 0.82}], "formation_energy_with_fermi_level_at_valence_band_top_eV": {"+2": -5.69, "+1": -3.04, "0": 0.99}, "formation_energy_with_fermi_level_in_mid_gap_eV": -0.86, "growth_for_these_energies": {"favours_the_defect": "most", "chemical_potentials_from_elements_at_0_K_eV": {"O": -5.46}, "in_equilibrium_with": ["the phases into which the crystal would decompose, in its place", "solid BaO from the Materials Project", "solid Ba₂O from our own calculations"]}, "opposite_growth": {"chemical_potentials_from_elements_at_0_K_eV": {"O": -1.1}, "in_equilibrium_with": ["the phases into which the crystal would decompose, in its place", "O₂ gas at 1000 K and 1 bar"], "adds_to_formation_energy_eV": 4.36}, "unpaired_electrons": {"+2": 0, "+1": 1, "0": 0}, "capture_of_a_carrier": {"charge_before": 1, "captures": "hole", "zero_phonon_line_eV": 2.66, "relaxation_energy_eV": 0.61, "mean_phonon_energy_meV": 50, "huang_rhys_factor": 12.2, "classical_barrier_to_nonradiative_capture_eV": 1.73, "emission_peak_if_radiative_eV": 2.05, "emission_width_at_300_K_eV": 0.47}}, "structure": {"origin_choice": 2, "cell": {"a": 10.492}, "sites": [["Ba", "8a", 0.125, 0.125, 0.125], ["La", "16d", 0.5, 0.5, 0.5], ["O", "32e", 0.2679, 0.2679, 0.2679]], "relaxed_in": "r²SCAN", "starting_structure": "a calculated one from the Materials Project"}, "ground_state": {"method": "r²SCAN", "program": "our DFT code", "energy_above_hull_meV_per_atom": 22, "magnetic_order": "none"}, "notes_on_the_results": {"notes": ["Aligned by the mean electrostatic potential, HSE06's valence-band top lies 0.66 eV below r²SCAN's, and its conduction-band bottom 0.15 eV above r²SCAN's, whose gap is 4.02 eV with the supercell's settings. Unless it is said below, a deep level stays put while those edges move, so its depth changes by that edge's shift.", "At a charge of +2, its 3 nearest La (at first 2.45 Å away) move about 0.2 Å outwards, and its nearest Ba (at first 2.60 Å away) moves about 0.2 Å outwards. At a charge of +1, with one unpaired electron and 74% of the atoms' spin on one Ba and three La, its 3 nearest La (at first 2.45 Å away) move about 0.15 Å outwards, and its nearest Ba (at first 2.60 Å away) moves about 0.15 Å outwards. At a charge of 0, its 3 nearest La (at first 2.45 Å away) move about 0.1 Å outwards, and its nearest Ba (at first 2.60 Å away) moves about 0.2 Å outwards.", "These energies put the crystal 9 meV per atom above its competing phases of other formulas, which is within the functional's error, so it is taken as level with them, which narrows the chemical potentials' range or fixes them.", "At a charge of +1 the defect can capture a hole from the valence-band top, which frees 2.66 eV. The atoms then move, by 2.1 amu^½ Å in mass-weighted distance, and give 0.61 eV to phonons, so the emission peaks at 2.05 eV. Of that relaxation, 0.34 eV is the correction for the cell's size, mostly for the ions' polarisation beyond it. The motion and its forces are only those within the cell. By the forces that set off that motion, the phonons' mean energy is 50 meV, and so the Huang–Rhys factor is 12. That makes the band 0.41 eV wide at half its height in the cold, and 0.47 eV at 300 K. The two states' parabolas cross 1.7 eV up, which is the classical barrier to capture without light. Any error in HSE06's gap passes into these energies. Stiff modes rule the phonons' mean energy, so the Huang–Rhys factor is a lower bound. The hole is taken from its band's edge, though by this method it first traps itself in this crystal, by 0.47 eV, which would lower the zero-phonon line by as much. In our tests in GaN, this method's emission peaks were 0.15 to 0.9 eV too low.", "Much of the conduction-band bottom lies on La, whose 4f levels r²SCAN misplaces, so the defect's levels are less sure than usual. No run was made at a negative charge, since the search stops where PBEsol shows no level of the defect's own for more electrons, so such a state isn't ruled out.", "O₂ is taken as no richer than at 1000 K and 1 bar, and all else is at 0 K. With the Fermi level less than 3.04 eV above the valence-band top its energy is below zero, so it would form until it had pushed the Fermi level back.", "HSE06 often makes so wide a gap too narrow, by a few tenths of an eV or, in the widest, by over 2 eV, so levels may lie further from one edge or both than is given, and one just inside the true gap may be missed. The edges' error also passes into the formation energies of charged states, and of those with a shallow or localised carrier.", "The remaining notes are on the crystal's structure and ground state.", "The crystal lies 22 meV per atom above another structure of this formula, one from the Materials Project in space group Pnma."]}, "run_times": {"this_property": ["Our DFT code, r²SCAN single point (14 atoms, 3×3×3 k-mesh): 4 s on 4 vCPUs (Intel Xeon 6975P-C).", "Our DFT code, HSE06 single point with band energies (14 atoms, 16 k-points, bands at 1 k-point): 26 s on 16 vCPUs (AMD EPYC).", "Our DFT code, r²SCAN single point with band energies (14 atoms, 4×4×4 k-mesh, bands at 4 k-points): 9 s on 4 vCPUs (AMD EPYC).", "Our DFT code, r²SCAN DFPT Γ-point phonons, permittivity and Born charges with their ground state (14 atoms, 3×3×3 k-mesh, further k-points of its own for the field's response): 16 s on 16 vCPUs (AMD EPYC).", "pydefect, finite-size charge corrections, 7 runs: 2 to 3 s each on 4 vCPUs (AMD EPYC), summing to 17 s.", "Its runs, timed or not, include those on the perfect crystal, and any on an element, but not those behind its hull of competing phases."]}}